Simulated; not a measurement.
{"formula": "NH4TlCl4", "space_group": "I4_1/a", "property": "effective masses", "method": {"name": "r²SCAN+rVV10 without spin–orbit coupling or phonons, as the bare bands' conductivity masses, averaged over each edge's carriers at 300 K", "program": "The DFT code and BoltzTraP2 26.3.1"}, "notes": ["A carrier's mass is the harmonic mean over directions.", "The distance to the next band is the least at one k-point, among the states within 0.1 eV of the edge.", "The remaining notes are on the crystal's structure and ground state.", "In a crystal of molecules, the gap in r²SCAN+rVV10 was typically 35 to 45% narrower than by G₀W₀ in our tests."], "caution": "Some of these results are doubtful; see the notes after them.", "values": {"electron_mass_mₑ": 0.81, "electron_masses_by_direction_mₑ": {"in the ab plane": 0.78, "along c": 0.88}, "electron_density_of_states_mass_mₑ": 0.76, "effective_density_of_conduction_states_at_300_K_per_cm3": 1.7e+19, "conduction_bottom_at": "Γ", "distance_to_the_next_conduction_band_eV": 0.6, "hole_mass_mₑ": 5.9, "hole_masses_by_direction_mₑ": {"in the ab plane": 14, "along c": 2.7}, "hole_density_of_states_mass_mₑ": 10, "effective_density_of_valence_states_at_300_K_per_cm3": 8.4e+20, "valence_top_at": "Γ", "distance_to_the_next_valence_band_eV": 0.0}, "structure": {"origin_choice": 2, "cell": {"a": 7.06, "c": 14.838}, "sites": [["Tl", "4a", 0, 0.25, 0.125], ["N", "4b", 0, 0.25, 0.625], ["H", "16f", -0.0471, 0.1415, 0.6651], ["Cl", "16f", 0.1779, 0.0133, 0.2126]], "relaxed_in": "r²SCAN+rVV10", "starting_structure": "a measured one from the Crystallography Open Database"}, "ground_state": {"method": "r²SCAN+rVV10", "program": "dft", "energy_above_hull_meV_per_atom": 0, "magnetic_order": "none"}, "notes_on_the_results": {"on_the_method": {"known_error": "We have no test on crystals of molecules or on bands as narrow as its holes', whose masses depend strongly on the functional, and whose real carriers often hop as small polarons."}}, "run_times": {"this_property": ["r²SCAN+rVV10 single point with band energies, 5 runs (20 atoms, 32 k-points): from 11 s (bands at 26 k-points) to 38 s (bands at 214 k-points) on 16 vCPUs, summing to 97 s.", "r²SCAN+rVV10 single point with band energies, 2 runs (20 atoms, 32 k-points): 8 s (bands at 1 k-point) and 9 s (bands at 5 k-points) on 4 vCPUs (AMD EPYC).", "BoltzTraP2, band interpolation and Boltzmann transport (20 atoms, 10 bands, 380 irreducible k-points): 10 s on 4 vCPUs (AMD EPYC).", "Together these used 28 vCPU-minutes."]}}